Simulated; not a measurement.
{"formula": "CaSn2O2(PO4)2", "space_group": "Fddd", "property": "orbital make-up of the electronic states", "method": {"name": "r²SCAN, with Löwdin's projections of the states", "program": "our DFT code", "known_error": "In our tests on 61 crystals, our DFT code and VASP agreed within 0.05 eV on a centre and 1 point on a share nine times in ten, but another choice of orbitals often changes a share by 10 to 60% of itself, and typically moves a centre by 0.1 eV, or by 0.3 for an early metal's d and 0.7 for a metal's p."}, "notes": ["Our DFT code projects the states on free atoms' orbitals, made orthogonal by Löwdin's method, and our own script averages over energy, so counts and shares are approximate.", "A shell's centre is the mean energy of the middle 80% of its filled states, over all its element's atoms, and its marks are the means around their 10% and 90% points. Its count includes its share of the bonds, so a formally empty shell has one too.", "What a shell has below the lowest energy that is counted, as in the 2s bands of N, O and F, is left out, so its count can be short.", "Energies are from the valence-band top, and states are counted down to −12 eV, or −17 for Sn 5s. A shell may have gaps between its marks, so its centre is a mean and needn't be a level. Weight in a distant band can pull a mark far out, and the centre too.", "The shares of the highest filled and the lowest empty state are means over any states that are degenerate with them. Those within 0.3 eV can differ, since a flatter band nearby can outweigh that state.", "The rest of the states lies in shells that aren't named, such as most elements' outer s, or in no orbital, as between the atoms. At the lowest empty state it is so large that the named shells are a poor description. Most metals' empty p shells aren't projected on, so their neighbours' counts and shares take in part of that weight.", "The empty d shell of Ca is projected on for the shares, and not for the counts.", "The d shell of Ca is wide enough to take in part of the neighbours' states, so its weight in the filled states can be too high.", "These states are calculated without spin–orbit coupling, which would split Sn 5p.", "The remaining notes are on the crystal's structure and ground state.", "The gap in r²SCAN is typically 20 to 30% too narrow, by our tests."], "structure": {"origin_choice": 2, "cell": {"a": 7.512, "b": 11.807, "c": 16.413}, "sites": [["Ca", "8a", 0.125, 0.125, 0.125], ["Sn", "16d", 0.5, 0.5, 0.5], ["P", "16g", 0.125, 0.125, 0.3301], ["O", "16g", 0.125, 0.125, 0.5467], ["O", "32h", 0.0368, 0.3651, 0.5232], ["O", "32h", 0.1032, 0.0201, 0.8643]], "relaxed_in": "r²SCAN", "starting_structure": "a calculated one from the Materials Project"}, "values": {"filled_shells": {"Sn 5s": {"electrons_per_atom": 0.7, "centre_eV": -7.53, "lower_mark_eV": -13.8, "upper_mark_eV": -3.3}, "Sn 5p": {"electrons_per_atom": 0.9, "centre_eV": -4.88, "lower_mark_eV": -8.0, "upper_mark_eV": -1.7}, "P 3p": {"electrons_per_atom": 1.0, "centre_eV": -5.74, "lower_mark_eV": -7.1, "upper_mark_eV": -3.5}, "O 2p": {"electrons_per_atom": 5.1, "centre_eV": -3.12, "lower_mark_eV": -6.8, "upper_mark_eV": -0.8}}, "shares_within_0.3_eV_of_the_valence_band_top_percent": {"O 2p": 92, "Sn 5p": 2, "Sn 5s": 1, "the rest": 5}, "shares_within_0.3_eV_of_the_conduction_band_bottom_percent": {"Sn 5s": 45, "O 2p": 17, "Sn 5p": 1, "P 3p": 1, "the rest": 37}, "shares_of_the_highest_filled_state_percent": {"O 2p": 92, "Sn 5s": 2, "the rest": 5}, "shares_of_the_lowest_empty_state_percent": {"Sn 5s": 44, "O 2p": 14, "the rest": 40}}, "ground_state": {"method": "r²SCAN", "program": "our DFT code", "energy_above_hull_meV_per_atom": 64, "magnetic_order": "none"}, "notes_on_the_results": {"notes": ["The remaining notes are on the crystal's structure and ground state.", "The crystal's relaxation began in space group Fdd2 with 30 atoms in the primitive cell, and ended within 0.03 Å of the higher symmetry of space group Fddd."]}, "run_times": {"this_property": ["Our DFT code, r²SCAN single point with density of states, 2 runs (30 atoms, 5×5×5 k-mesh, 10×10×10 k-mesh for the density of states): 59 to 74 s each on 16 vCPUs (AMD EPYC).", "Of these, the runs added for the analysis of the shells (methods run: r²SCAN) used 16 vCPU-minutes.", "Of these, the runs added for the analysis of the band edges (methods run: r²SCAN) used 20 vCPU-minutes.", "A calculation may also rest on runs that weren't added for it."]}}